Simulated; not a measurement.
{"formula": "Ge0.722Si2.278N4", "space_group": "P6_3/m", "property": "random alloy", "of": {"alloy": "(Ge1-xSix)3N4", "x": 0.759}, "method": {"name": "r²SCAN on a special quasirandom cell of 126 atoms, at 0 K and without the entropy of mixing; the gap is HSE06's without spin–orbit coupling, self-consistent on one k-point, plus what a dense mesh adds in the end members, and with degenerate band edges averaged", "program": "The DFT code, and icet 4.0 for the arrangement", "known_error": "In our tests on crystals other than halides to which it gave 4 to 6 eV, HSE06 missed 14 measured band gaps by 0.4 eV on average, nearly always too narrow, and 28 edges of absorption by as much, either way; in 15 alloys, mostly of tetrahedral semiconductors, its bowing was 0.2 eV off on average."}, "notes": ["The distances are means over each shared site's 4 nearest atoms.", "The formation energy is relative to diamond Si, diamond Ge and N₂ molecules.", "Coordinates of k are in the reciprocal axes of the conventional cell."], "caution": "Some of these results are doubtful; see the notes after them.", "structure": {"cell": {"a": 7.709, "c": 2.946}, "sites": [[{"Ge": 0.241, "Si": 0.759}, "6h", 0.1745, 0.4061, 0.25], ["N", "2c", "1/3", "2/3", 0.25], ["N", "6h", 0.3302, 0.2998, 0.25]], "relaxed_in": "r²SCAN", "starting_structure": "one between the relaxed Ge3N4 and Si3N4, both begun in the structure of Ge3N4, which is a calculated one from the Materials Project"}, "values": {"band_gap_eV": 5.44, "band_gap_with_spin_orbit_eV": 5.44, "gap_type": "indirect", "valence_top_at": "near k = (0, 0, 0.17)", "conduction_bottom_at": "Γ", "least_direct_gap_eV": 5.59, "end_members_gaps_in_this_structure_eV": {"Ge3N4": 3.7, "Si3N4": 5.77}, "mixing_energy_meV_per_atom": 5.2, "interaction_parameter_eV_per_shared_site": 0.066, "formation_energy_eV_per_atom": -1.008, "density_g_per_cm3": 3.78, "volume_Å3_per_atom": 10.83, "volume_above_vegards_law_percent": -0.1, "mean_nearest_neighbour_distances_Å": {"Ge–N": 1.83, "Si–N": 1.74}}, "ground_state": {"method": "r²SCAN", "program": "dft", "energy_above_hull_meV_per_atom": 5}, "notes_on_the_results": {"notes": ["The gap lies 0.2 eV above the line between the end members', and may be too wide by about as much, since so small a cell lacks the larger clusters that would narrow it. The bowing is in the same doubt.", "The bowing is of the gap from near k = (0, 0, 0.17) to Γ, which is 3.77 eV in Ge3N4 and 5.77 in Si3N4.", "The structure is the supercell's average, in Ge3N4's symmetry, and the atoms lie up to 0.13 Å from its sites. A learned potential took the relaxation's first steps, and DFT finished it."]}, "run_times": {"this_property": ["r²SCAN single point, 2 runs (14 atoms): 8 s (72 k-points, spin-polarised) and 11 s (300 k-points) on 4 vCPUs (AMD EPYC).", "r²SCAN relaxation (14 atoms, 72 k-points, 4 steps): 9 s on 4 vCPUs (AMD EPYC).", "r²SCAN single point with band energies, 2 runs (14 atoms, 72 k-points): 7 s (bands at 3 k-points) and 12 s (bands at 67 k-points) on 4 vCPUs (AMD EPYC).", "The learned potential PET-MAD, first guess at the structure, which DFT may not use (14 atoms): 14 s on 4 vCPUs (AMD EPYC).", "r²SCAN single point, 4 runs (14 atoms): from 8 s (72 k-points, spin-polarised) to 11 s (72 k-points) on 4 vCPUs (AMD EPYC), summing to 37 s.", "r²SCAN relaxation (14 atoms, 72 k-points, 4 steps): 9 s on 4 vCPUs (AMD EPYC).", "r²SCAN relaxation (126 atoms, 2×2×2 k-mesh, 4 steps): 38 s on 16 vCPUs (AMD EPYC).", "r²SCAN single point with band energies, 4 runs (14 atoms): from 5 s (9 k-points, bands at 4 k-points) to 12 s (72 k-points, bands at 65 k-points) on 4 vCPUs (AMD EPYC), summing to 29 s.", "r²SCAN single point with band energies (126 atoms, 1 k-point, bands at 2 k-points): 10 s on 16 vCPUs (AMD EPYC).", "The learned potential PET-MAD, relaxations of the shaken end members, with the choice of their supercell (126 atoms): 65 s on 4 vCPUs (AMD EPYC).", "HSE06 single point with band energies, 4 runs (14 atoms, bands at 4 k-points): from 12 s (63 k-points) to 37 s (9 k-points) on 16 vCPUs (AMD EPYC), summing to 85 s.", "icet and the learned potential PET-MAD, search for a special quasirandom structure, and its relaxation to start DFT from (126 atoms): 72 s on 4 vCPUs (AMD EPYC).", "r²SCAN+SOC single point with band energies, 2 runs (14 atoms, 9 k-points, bands at 4 k-points): 9 to 12 s each on 4 vCPUs (AMD EPYC).", "HSE06 single point with unfolded bands (126 atoms, 1 k-point, bands at 2 k-points): 13 min on 16 vCPUs (AMD EPYC).", "Together these used 4.5 vCPU-hours.", "Its runs, timed or not, include those on its pure end members."]}}